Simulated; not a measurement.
{"formula": "MgHgS2", "space_group": "P3m1", "property": "band gap", "method": {"name": "HSE06, without phonons or spin–orbit coupling, but for the values that name the coupling", "program": "dft", "known_error": "In our tests on 150 semiconductors to which it gave 1 to 4 eV, HSE06 missed the measured gap by 0.3 eV on average, and was up to about 1 eV too narrow in ionic ones."}, "notes": ["The change that spin–orbit coupling makes to the gap is from HSE06 made self-consistent with it."], "caution": "The crystal's structure or ground state is in some doubt; see the notes after the results.", "structure": {"cell": {"a": 4.109, "c": 6.657}, "sites": [["Mg", "1a", 0, 0, 0], ["Hg", "1b", "1/3", "2/3", 0.489], ["S", "1a", 0, 0, 0.6307], ["S", "1b", "1/3", "2/3", 0.1045]], "relaxed_in": "r²SCAN", "starting_structure": "a calculated one from the Open Quantum Materials Database"}, "values": {"band_gap_eV": 1.73, "gap_type": "direct", "valence_top_at": "Γ", "conduction_bottom_at": "Γ", "least_direct_gap_eV": 1.73, "band_gap_with_spin_orbit_eV": 1.71, "least_direct_gap_with_spin_orbit_eV": 1.71}, "ground_state": {"method": "r²SCAN", "program": "dft", "energy_above_hull_meV_per_atom": 40, "band_gap_eV": 1.16, "band_gap_with_spin_orbit_eV": 1.13, "magnetic_order": "none"}, "notes_on_the_results": {"notes": ["The remaining notes are on the crystal's structure and ground state.", "Another structure of this formula, one from Alexandria in space group Pna2_1, lies 5 meV per atom below the crystal."]}, "run_times": {"this_property": ["HSE06 single point, 2 runs (4 atoms): 5 s (48 k-points) and 12 s (196 k-points) on 16 vCPUs (AMD EPYC).", "HSE06+SOC single point (4 atoms, 48 k-points): 18 s on 16 vCPUs (AMD EPYC).", "Together these used 9.3 vCPU-minutes."]}}